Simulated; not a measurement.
{"formula": "La5Pb3P", "space_group": "P6_3/mcm", "property": "orbital make-up of the electronic states", "method": {"name": "r²SCAN, with Löwdin's projections of the states", "program": "our DFT code", "known_error": "In our tests on 61 crystals, our DFT code and VASP agreed within 0.05 eV on a centre and 1 point on a share nine times in ten, but another choice of orbitals often changes a share by 10 to 60% of itself, and typically moves a centre by 0.1 eV, or by 0.3 for an early metal's d and 0.7 for a metal's p."}, "notes": ["Our DFT code projects the states on free atoms' orbitals, made orthogonal by Löwdin's method, and our own script averages over energy, so counts and shares are approximate.", "A shell's centre is the mean energy of the middle 80% of its filled states, over all its element's atoms, and its marks are the means around their 10% and 90% points. Its count includes its share of the bonds, so a formally empty shell has one too.", "Energies are from the Fermi level, and states are counted down to −12 eV, or −17 for La 5d, Pb 6s, Pb 6p and P 3p. A shell may have gaps between its marks, so its centre is a mean and needn't be a level. Weight in a distant band can pull a mark far out, and the centre too.", "Densities of states are of both spins, and are converged to about 5%, except beside narrow peaks and in dips. Those at the Fermi level are averaged over about 0.1 eV, so beside a steep edge they take in its tail.", "The rest of the states lies in shells that aren't named, such as most elements' outer s, or in no orbital, as between the atoms. Most metals' empty p shells aren't projected on, so their neighbours' counts and shares take in part of that weight.", "The d shell of La is wide enough to take in part of the neighbours' states, so its weight in the filled states and at the Fermi level can be too high.", "The f shell of La is empty in the free atom, so its count is mixed in from other states, and its weight in the filled states and at the Fermi level depends much on the projection.", "These states are calculated without spin–orbit coupling, which would split Pb 6p."], "caution": "The crystal's structure or ground state is in some doubt; see the notes after the results.", "structure": {"cell": {"a": 9.646, "c": 7.359}, "sites": [["La", "4d", "1/3", "2/3", 0], ["La", "6g", 0.2368, 0, 0.25], ["Pb", "6g", 0.5979, 0, 0.25], ["P", "2b", 0, 0, 0]], "relaxed_in": "r²SCAN", "starting_structure": "a calculated one from the Materials Project"}, "values": {"filled_shells": {"La 5d": {"electrons_per_atom": 1.9, "centre_eV": null, "lower_mark_eV": null, "upper_mark_eV": -0.4}, "La 4f": {"electrons_per_atom": 0.1, "centre_eV": -1.2, "lower_mark_eV": -3.9, "upper_mark_eV": -0.4}, "Pb 6s": {"electrons_per_atom": 1.5, "centre_eV": -8.15, "lower_mark_eV": -8.5, "upper_mark_eV": -7.5}, "Pb 6p": {"electrons_per_atom": 3.0, "centre_eV": -1.3, "lower_mark_eV": -2.5, "upper_mark_eV": -0.5}, "P 3p": {"electrons_per_atom": 3.7, "centre_eV": -2.49, "lower_mark_eV": -3.2, "upper_mark_eV": -1.2}}, "states_at_the_fermi_level_per_eV_per_atom": 0.16, "mean_states_per_eV_per_atom_in_ranges_from_the_fermi_level": {"−1.5 to 0 eV": 0.86, "−0.3 to 0 eV": 0.19, "0 to 0.3 eV": 0.4, "0 to 1.5 eV": 0.82}, "shares_at_the_fermi_level_percent": {"La 5d": 77, "Pb 6p": 12, "La 4f": 4, "P 3p": 1, "Pb 6s": 1, "the rest": 4}, "states_at_the_fermi_level_per_eV_per_atom_of_its_element": {"La 5d": 0.22, "La 4f": 0.012, "Pb 6s": 0.003, "Pb 6p": 0.059, "P 3p": 0.018}}, "ground_state": {"method": "r²SCAN", "program": "our DFT code", "energy_above_hull_meV_per_atom": 0, "magnetic_order": "none"}, "notes_on_the_results": {"notes": ["Part of La 5d lies far down, among the s bands, which pull its lower mark down to −6.6 eV, and can pull its centre too, which comes out at −1.82 eV, so neither is given as a value.", "Within 1.5 eV of the Fermi level the density of states, per eV and atom and averaged over about 0.1 eV, is highest (1.54) at the upper end of that range. Within 1.5 eV of the Fermi level it is lowest (0.13) at −0.05 eV.", "The remaining notes are on the crystal's structure and ground state.", "The ground state's bands, in r²SCAN, touch or overlap only slightly, and that functional can close a real gap.", "Spin–orbit coupling takes the ground state's density of states at the Fermi level from 0.16 to 0.19 per eV per atom."]}, "run_times": {"this_property": ["Our DFT code, r²SCAN single point with density of states (18 atoms, 5×5×5 k-mesh, 576-point k-mesh for the density of states): 46 s on 16 vCPUs (AMD EPYC)."]}}